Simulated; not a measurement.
{"formula": "Ba3Ca2Si2N6", "space_group": "C2/c", "property": "infrared spectrum", "method": {"name": "r²SCAN, from the harmonic vibrations at Γ and the Born charges", "program": "dft", "known_error": "In our tests of r²SCAN on 200 measured infrared and Raman lines of 41 crystals, half of the frequencies were within 1.6% and nine in ten within 7%, soft ones worst, but no intensity was compared with a measurement."}, "notes": ["By symmetry, the optical modes are 19Ag + 20Bg, seen in Raman spectra alone; and 18Au + 18Bu, seen in infrared spectra alone.", "Only a few kinds of bond are examined in naming a mode's motion, so it may also stretch others.", "The lines are at their harmonic, transverse frequencies. Stability away from Γ wasn't calculated. Intensities are areas, averaged over directions and for a mole of the formula as it's written. A relative one has the largest as 100, and is null where symmetry forbids the line. Brackets give the direction of the field that is absorbed. Only the main shares of the kinetic energy are given.", "The remaining notes are on the crystal's structure and ground state.", "The gap in r²SCAN is typically 20 to 30% too narrow, by our tests."], "structure": {"cell": {"a": 10.06, "b": 6.833, "c": 13.288, "beta": 101.51}, "sites": [["Ba", "4e", 0, 0.0964, 0.25], ["Ba", "8f", 0.0599, 0.2373, 0.9923], ["Ca", "8f", 0.152, 0.4406, 0.7174], ["Si", "8f", 0.221, 0.3511, 0.4205], ["N", "8f", 0.0637, 0.4535, 0.3707], ["N", "8f", 0.1671, 0.1036, 0.6613], ["N", "8f", 0.2126, 0.0908, 0.4461]], "relaxed_in": "r²SCAN", "starting_structure": "a calculated one from the Materials Project"}, "values": {"infrared_active_lines": 36, "strongest_line_cm-1": 783, "its_intensity_km_per_mol": 2500, "total_intensity_km_per_mol": 13914, "highest_polar_longitudinal_frequency_cm-1": 868, "lines": [{"frequency_cm-1": 53, "symmetry": "Au (∥ b)", "relative_intensity": 0, "raman_active": false, "kinetic_energy": "Ba 93%"}, {"frequency_cm-1": 56, "symmetry": "Bu (⊥ b)", "relative_intensity": 0, "raman_active": false, "kinetic_energy": "Ba 91%"}, {"frequency_cm-1": 58, "symmetry": "Bg", "relative_intensity": null, "raman_active": true, "kinetic_energy": "Ba 74%, Ca 18%"}, {"frequency_cm-1": 75, "symmetry": "Ag", "relative_intensity": null, "raman_active": true, "kinetic_energy": "Ba 79%"}, {"frequency_cm-1": 80, "symmetry": "Bu (⊥ b)", "relative_intensity": 0, "raman_active": false, "kinetic_energy": "Ba 89%"}, {"frequency_cm-1": 81, "symmetry": "Ag", "relative_intensity": null, "raman_active": true, "kinetic_energy": "Ba 87%"}, {"frequency_cm-1": 86, "symmetry": "Bg", "relative_intensity": null, "raman_active": true, "kinetic_energy": "Ba 94%"}, {"frequency_cm-1": 91, "symmetry": "Au (∥ b)", "relative_intensity": 3, "raman_active": false, "kinetic_energy": "Ba 81%"}, {"frequency_cm-1": 98, "symmetry": "Bg", "relative_intensity": null, "raman_active": true, "kinetic_energy": "Ba 95%"}, {"frequency_cm-1": 99, "symmetry": "Bu (⊥ b)", "relative_intensity": 10, "raman_active": false, "kinetic_energy": "Ba 54%, N 22%"}, {"frequency_cm-1": 101, "symmetry": "Au (∥ b)", "relative_intensity": 0, "raman_active": false, "kinetic_energy": "Ba 93%"}, {"frequency_cm-1": 102, "symmetry": "Ag", "relative_intensity": null, "raman_active": true, "kinetic_energy": "Ba 99%"}, {"frequency_cm-1": 108, "symmetry": "Bg", "relative_intensity": null, "raman_active": true, "kinetic_energy": "Ba 82%"}, {"frequency_cm-1": 114, "symmetry": "Bg", "relative_intensity": null, "raman_active": true, "kinetic_energy": "Ba 87%"}, {"frequency_cm-1": 122, "symmetry": "Ag", "relative_intensity": null, "raman_active": true, "kinetic_energy": "Ba 94%"}, {"frequency_cm-1": 134, "symmetry": "Au (∥ b)", "relative_intensity": 6, "raman_active": false, "kinetic_energy": "Ba 38%, N 32%, Ca 15%"}, {"frequency_cm-1": 142, "symmetry": "Bu (⊥ b)", "relative_intensity": 9, "raman_active": false, "kinetic_energy": "Ba 61%, N 20%, Si 15%"}, {"frequency_cm-1": 152, "symmetry": "Bu (⊥ b)", "relative_intensity": 19, "raman_active": false, "kinetic_energy": "N 43%, Ba 29%, Si 21%"}, {"frequency_cm-1": 155, "symmetry": "Bg", "relative_intensity": null, "raman_active": true, "kinetic_energy": "Ca 49%, Ba 31%, N 18%"}, {"frequency_cm-1": 159, "symmetry": "Bu (⊥ b)", "relative_intensity": 3, "raman_active": false, "kinetic_energy": "Ca 66%, Ba 26%"}, {"frequency_cm-1": 167, "symmetry": "Ag", "relative_intensity": null, "raman_active": true, "kinetic_energy": "Ca 37%, N 30%, Ba 28%"}, {"frequency_cm-1": 171, "symmetry": "Au (∥ b)", "relative_intensity": 8, "raman_active": false, "kinetic_energy": "Ca 42%, N 27%, Si 16%"}, {"frequency_cm-1": 175, "symmetry": "Ag", "relative_intensity": null, "raman_active": true, "kinetic_energy": "Ca 75%, N 22%"}, {"frequency_cm-1": 183, "symmetry": "Bg", "relative_intensity": null, "raman_active": true, "kinetic_energy": "N 64%, Ca 22%", "motion": "turns Si₂N₆ groups"}, {"frequency_cm-1": 185, "symmetry": "Au (∥ b)", "relative_intensity": 0, "raman_active": false, "kinetic_energy": "Ca 61%, N 23%"}, {"frequency_cm-1": 201, "symmetry": "Bu (⊥ b)", "relative_intensity": 25, "raman_active": false, "kinetic_energy": "N 53%, Si 29%", "motion": "shifts Si₂N₆ groups"}, {"frequency_cm-1": 202, "symmetry": "Bg", "relative_intensity": null, "raman_active": true, "kinetic_energy": "Ca 53%, N 30%"}, {"frequency_cm-1": 223, "symmetry": "Ag", "relative_intensity": null, "raman_active": true, "kinetic_energy": "N 65%, Ca 20%", "motion": "turns Si₂N₆ groups"}, {"frequency_cm-1": 225, "symmetry": "Bg", "relative_intensity": null, "raman_active": true, "kinetic_energy": "N 40%, Ca 39%"}, {"frequency_cm-1": 235, "symmetry": "Ag", "relative_intensity": null, "raman_active": true, "kinetic_energy": "N 70%, Si 17%", "motion": "turns Si₂N₆ groups"}, {"frequency_cm-1": 238, "symmetry": "Au (∥ b)", "relative_intensity": 20, "raman_active": false, "kinetic_energy": "N 49%, Si 30%, Ca 18%", "motion": "shifts Si₂N₆ groups"}, {"frequency_cm-1": 242, "symmetry": "Bu (⊥ b)", "relative_intensity": 0, "raman_active": false, "kinetic_energy": "Ca 74%, N 18%"}, {"frequency_cm-1": 257, "symmetry": "Ag", "relative_intensity": null, "raman_active": true, "kinetic_energy": "Ca 90%"}, {"frequency_cm-1": 261, "symmetry": "Au (∥ b)", "relative_intensity": 5, "raman_active": false, "kinetic_energy": "Ca 50%, N 30%, Si 19%"}, {"frequency_cm-1": 267, "symmetry": "Au (∥ b)", "relative_intensity": 2, "raman_active": false, "kinetic_energy": "Ca 68%, N 15%"}, {"frequency_cm-1": 272, "symmetry": "Bg", "relative_intensity": null, "raman_active": true, "kinetic_energy": "N 43%, Ca 41%"}, {"frequency_cm-1": 274, "symmetry": "Bu (⊥ b)", "relative_intensity": 38, "raman_active": false, "kinetic_energy": "Ca 50%, N 42%"}, {"frequency_cm-1": 288, "symmetry": "Bg", "relative_intensity": null, "raman_active": true, "kinetic_energy": "N 50%, Ca 35%", "motion": "turns Si₂N₆ groups"}, {"frequency_cm-1": 301, "symmetry": "Bu (⊥ b)", "relative_intensity": 23, "raman_active": false, "kinetic_energy": "N 62%, Ca 32%"}, {"frequency_cm-1": 306, "symmetry": "Ag", "relative_intensity": null, "raman_active": true, "kinetic_energy": "N 46%, Ca 33%, Si 20%", "motion": "turns Si₂N₆ groups"}, {"frequency_cm-1": 307, "symmetry": "Au (∥ b)", "relative_intensity": 12, "raman_active": false, "kinetic_energy": "N 77%", "motion": "bends Si₂N₆ groups"}, {"frequency_cm-1": 327, "symmetry": "Bu (⊥ b)", "relative_intensity": 4, "raman_active": false, "kinetic_energy": "N 89%", "motion": "bends Si₂N₆ groups"}, {"frequency_cm-1": 342, "symmetry": "Bg", "relative_intensity": null, "raman_active": true, "kinetic_energy": "N 95%", "motion": "bends Si₂N₆ groups"}, {"frequency_cm-1": 350, "symmetry": "Au (∥ b)", "relative_intensity": 0, "raman_active": false, "kinetic_energy": "N 90%", "motion": "bends Si₂N₆ groups"}, {"frequency_cm-1": 361, "symmetry": "Ag", "relative_intensity": null, "raman_active": true, "kinetic_energy": "N 95%", "motion": "bends Si₂N₆ groups"}, {"frequency_cm-1": 413, "symmetry": "Bu (⊥ b)", "relative_intensity": 7, "raman_active": false, "kinetic_energy": "N 91%", "motion": "bends Si₂N₆ groups"}, {"frequency_cm-1": 414, "symmetry": "Ag", "relative_intensity": null, "raman_active": true, "kinetic_energy": "N 75%, Si 22%", "motion": "bends Si₂N₆ groups"}, {"frequency_cm-1": 421, "symmetry": "Bg", "relative_intensity": null, "raman_active": true, "kinetic_energy": "N 59%, Si 36%", "motion": "bends Si₂N₆ groups"}, {"frequency_cm-1": 422, "symmetry": "Au (∥ b)", "relative_intensity": 15, "raman_active": false, "kinetic_energy": "N 92%", "motion": "bends Si₂N₆ groups"}, {"frequency_cm-1": 441, "symmetry": "Ag", "relative_intensity": null, "raman_active": true, "kinetic_energy": "N 52%, Si 45%", "motion": "bends Si₂N₆ groups"}, {"frequency_cm-1": 446, "symmetry": "Bg", "relative_intensity": null, "raman_active": true, "kinetic_energy": "N 57%, Si 33%", "motion": "bends Si₂N₆ groups"}, {"frequency_cm-1": 467, "symmetry": "Bg", "relative_intensity": null, "raman_active": true, "kinetic_energy": "Si 57%, N 39%", "motion": "bends Si₂N₆ groups"}, {"frequency_cm-1": 469, "symmetry": "Ag", "relative_intensity": null, "raman_active": true, "kinetic_energy": "Si 57%, N 42%", "motion": "bends Si₂N₆ groups"}, {"frequency_cm-1": 474, "symmetry": "Bu (⊥ b)", "relative_intensity": 20, "raman_active": false, "kinetic_energy": "N 85%", "motion": "bends Si₂N₆ groups"}, {"frequency_cm-1": 483, "symmetry": "Au (∥ b)", "relative_intensity": 3, "raman_active": false, "kinetic_energy": "N 95%", "motion": "bends Si₂N₆ groups"}, {"frequency_cm-1": 522, "symmetry": "Bu (⊥ b)", "relative_intensity": 13, "raman_active": false, "kinetic_energy": "N 74%, Si 26%", "motion": "bends Si₂N₆ groups"}, {"frequency_cm-1": 525, "symmetry": "Au (∥ b)", "relative_intensity": 0, "raman_active": false, "kinetic_energy": "N 71%, Si 27%", "motion": "bends Si₂N₆ groups"}, {"frequency_cm-1": 561, "symmetry": "Ag", "relative_intensity": null, "raman_active": true, "kinetic_energy": "N 61%, Si 39%", "motion": "bends Si₂N₆ groups"}, {"frequency_cm-1": 574, "symmetry": "Bg", "relative_intensity": null, "raman_active": true, "kinetic_energy": "N 64%, Si 36%", "motion": "bends Si₂N₆ groups"}, {"frequency_cm-1": 594, "symmetry": "Bg", "relative_intensity": null, "raman_active": true, "kinetic_energy": "N 94%", "motion": "stretches Si–N antisymmetrically"}, {"frequency_cm-1": 596, "symmetry": "Ag", "relative_intensity": null, "raman_active": true, "kinetic_energy": "N 94%", "motion": "stretches Si–N antisymmetrically"}, {"frequency_cm-1": 665, "symmetry": "Bu (⊥ b)", "relative_intensity": 33, "raman_active": false, "kinetic_energy": "N 62%, Si 37%", "motion": "stretches Si–N"}, {"frequency_cm-1": 671, "symmetry": "Au (∥ b)", "relative_intensity": 69, "raman_active": false, "kinetic_energy": "N 53%, Si 47%", "motion": "stretches Si–N"}, {"frequency_cm-1": 686, "symmetry": "Bu (⊥ b)", "relative_intensity": 32, "raman_active": false, "kinetic_energy": "N 50%, Si 49%", "motion": "stretches Si–N"}, {"frequency_cm-1": 712, "symmetry": "Ag", "relative_intensity": null, "raman_active": true, "kinetic_energy": "N 93%", "motion": "stretches Si–N symmetrically"}, {"frequency_cm-1": 712, "symmetry": "Bg", "relative_intensity": null, "raman_active": true, "kinetic_energy": "N 92%", "motion": "stretches Si–N symmetrically"}, {"frequency_cm-1": 716, "symmetry": "Au (∥ b)", "relative_intensity": 2, "raman_active": false, "kinetic_energy": "N 83%, Si 17%", "motion": "stretches Si–N"}, {"frequency_cm-1": 759, "symmetry": "Bu (⊥ b)", "relative_intensity": 58, "raman_active": false, "kinetic_energy": "N 83%, Si 17%", "motion": "stretches Si–N"}, {"frequency_cm-1": 776, "symmetry": "Bg", "relative_intensity": null, "raman_active": true, "kinetic_energy": "N 63%, Si 37%", "motion": "stretches Si–N antisymmetrically"}, {"frequency_cm-1": 781, "symmetry": "Ag", "relative_intensity": null, "raman_active": true, "kinetic_energy": "N 64%, Si 36%", "motion": "stretches Si–N antisymmetrically"}, {"frequency_cm-1": 783, "symmetry": "Bu (⊥ b)", "relative_intensity": 100, "raman_active": false, "kinetic_energy": "N 68%, Si 32%", "motion": "stretches Si–N antisymmetrically"}, {"frequency_cm-1": 789, "symmetry": "Au (∥ b)", "relative_intensity": 3, "raman_active": false, "kinetic_energy": "N 62%, Si 38%", "motion": "stretches Si–N antisymmetrically"}, {"frequency_cm-1": 812, "symmetry": "Au (∥ b)", "relative_intensity": 12, "raman_active": false, "kinetic_energy": "N 72%, Si 27%", "motion": "stretches Si–N"}, {"frequency_cm-1": 827, "symmetry": "Bg", "relative_intensity": null, "raman_active": true, "kinetic_energy": "N 71%, Si 29%", "motion": "stretches Si–N symmetrically"}, {"frequency_cm-1": 828, "symmetry": "Ag", "relative_intensity": null, "raman_active": true, "kinetic_energy": "N 70%, Si 29%", "motion": "stretches Si–N symmetrically"}]}, "ground_state": {"method": "r²SCAN", "program": "dft", "energy_above_hull_meV_per_atom": 0, "magnetic_order": "none"}, "notes_on_the_results": {"notes": ["The Born charges, as means over directions and each element's atoms, are 2.67 for Ba, 2.23 for Ca, 2.55 for Si and −2.93 for N. A line's dipole needn't follow from the mean Born charges, since their principal values run from 2.17 to 3.17 for Ba, from 1.52 to 2.77 for Ca, from 1.50 to 3.29 for Si and from −3.98 to −2.21 for N."]}, "run_times": {"this_property": ["r²SCAN DFPT Γ-point phonons, permittivity and Born charges with their ground state (26 atoms, 36 k-points, further k-points of its own for the field's response): 2.3 min on 16 vCPUs (AMD EPYC)."]}}